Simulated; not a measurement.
{"formula": "Ba2B2O5", "space_group": "P-1", "property": "lattice thermal conductivity", "of": {"temperature_K": 600}, "method": {"name": "the phonons' Boltzmann equation with three-phonon, four-phonon and isotope scattering, and wave-like tunnelling between branches, on forces from r²SCAN", "program": "The DFT code, phono3py 4.13 and FourPhonon 1.3, with our own scripts for the force constants", "known_error": "In our tests near 300 K, some in PBEsol, crystals that were too anharmonic for this method or had imaginary modes came out at 0.3 to 4 times the measured value."}, "notes": ["The crystal is taken as perfectly ordered, and any mixing of its elements on one kind of site, as in a solid solution, would usually lower the conductivity, and greatly if their masses differ widely.", "An element's sites are numbered in the order in which the structure lists them.", "Wavevectors q are in the reciprocal axes of the conventional cell.", "The remaining notes are on the crystal's structure and ground state.", "The gap in r²SCAN is typically 20 to 30% too narrow, by our tests."], "caution": "Some of these results are doubtful; see the notes after them.", "structure": {"cell": {"a": 4.341, "b": 6.446, "c": 10.413, "alpha": 77.23, "beta": 88.77, "gamma": 86.83}, "sites": [["Ba", "2i", 0.2163, 0.1831, 0.0754], ["Ba", "2i", 0.2611, 0.7221, 0.5905], ["B", "2i", 0.3088, 0.6259, 0.2064], ["B", "2i", 0.3343, 0.1422, 0.6822], ["O", "2i", 0.1973, 0.4285, 0.2444], ["O", "2i", 0.2271, 0.1572, 0.5583], ["O", "2i", 0.285, 0.9764, 0.7841], ["O", "2i", 0.2873, 0.7509, 0.0836], ["O", "2i", 0.4715, 0.6894, 0.3088]], "relaxed_in": "r²SCAN", "starting_structure": "a calculated one from the Materials Project"}, "values": {"conductivity_W_per_m_K": null}, "ground_state": {"method": "r²SCAN", "program": "dft", "energy_above_hull_meV_per_atom": 9, "magnetic_order": "none"}, "notes_on_the_results": {"notes": ["The conductivity isn't settled, since at 600 K the calculated widths of its phonons are on average 13.2% of their frequencies, and we trust this perturbation theory only up to 8%. Without four-phonon scattering, whose calculated rates are unsure once they are so high, the mean width would be 7.5%. The fitted force constants give no imaginary phonon.", "The solution itself came to 0.92 W/(m K), as a mean over directions. That and the figures below may be far off, and count as no values. In our tests, crystals that were too anharmonic mostly came out at 0.4 to 0.9 times their measured conductivities, but CuI at 4 times. The force constants were fitted to the forces in 142 randomly displaced supercells, with Born charges found by perturbation theory with r²SCAN.", "By direction, the solution came to 1.02 W/(m K) along a, 0.82 along b and 0.92 along c, and its principal values are 0.65, 0.97 and 1.15. The lowest lies 38° from b.", "The heat capacity is 2.26 MJ/(m³ K). In displacements as large as classical thermal motion's, the cubic forces are 20% of the harmonic ones. The strongest bonds set that figure, which says little of a loosely held atom. Over all the modes, most of which carry little heat, the phonons' widths are on average 13.2% of their frequencies, and would be 7.5% without four-phonon scattering. Four-phonon collisions make 35% of the scattering of those that carry the heat.", "Half of the heat is carried by phonons below 34 cm⁻¹, and nine tenths below 199, in a spectrum that reaches 1466 and whose widest gap runs from 790 to 998. Half is carried by free paths of over 5.1 nm, in modes that hold 0.56% of the heat capacity. Half is carried by phonons that are faster than 2.4 km/s, and half by those that live longer than 2.1 ps. These medians follow whichever modes still carry the heat, so more scattering can raise them.", "By frequency, in steps of 100 cm⁻¹ from zero, the shares of the heat are 84, 6, 4, 0, 1, 0 and 1%, with 4% above 700. By branch, counted from the lowest at each wavevector, the first 6 carry 21, 27, 20, 5, 3 and 2%, and the other 48 together 21%.", "These are the 8 modes with the largest shares of the heat on this mesh of 385 wavevectors, each with its number of equivalent wavevectors, its frequency, speed and lifetime, and their joint share: branch 3 at q = (1/11, 0, 0), ×2, 33 cm⁻¹, 4.8 km/s, 7.0 ps, 4.8%; branch 3 at q = (0, 0, 1/5), ×2, 32 cm⁻¹, 5.0 km/s, 5.3 ps, 3.6%; branch 2 at q = (1/11, 0, 0), ×2, 19 cm⁻¹, 3.0 km/s, 14 ps, 3.6%; branch 3 at q = (0, 1/7, 0), ×2, 32 cm⁻¹, 4.6 km/s, 4.6 ps, 3.2%; branch 2 at q = (0, 1/7, 0), ×2, 22 cm⁻¹, 3.0 km/s, 9.8 ps, 2.8%; branch 1 at q = (1/11, 0, 0), ×2, 16 cm⁻¹, 2.5 km/s, 14 ps, 2.6%; branch 2 at q = (0, 1/7, 1/5), ×2, 19 cm⁻¹, 2.9 km/s, 9.2 ps, 2.4%; branch 2 at q = (1/11, 0, −1/5), ×2, 21 cm⁻¹, 2.4 km/s, 15 ps, 2.1%. The modes nearest Γ also stand for the longer waves that the mesh misses, so their shares, and those of the lowest frequencies, depend on the mesh. The four-phonon rates are sampled at random, so the lifetime and share of a mode that is scattered mostly that way can be far off.", "It would be 32% higher without four-phonon scattering, 1% higher with one isotope of each element, and the same by relaxation times, which treat every collision as resisting the flow. Tunnelling between modes gives 50% of it, or 0.46 W/(m K), which is left out of the shares of the heat above. Our own correction for the longest sound waves, which phono3py's mesh samples poorly, gives 9% of the conductivity. In grains of 100 nm, whose walls scatter every phonon, it is 0.87 W/(m K), or 95% as much. That includes 0.46 W/(m K) of tunnelling, which was calculated again with the walls' scattering added to the modes' widths. Of the heat in those grains, tunnelling aside, half is carried below 41 cm⁻¹ and nine tenths below 234, and the lowest three branches carry 65%. With tunnelling, the conductivity within such a grain is 0.94 W/(m K) along a, 0.79 along b and 0.88 along c. Tunnelling isn't calculated again for the mean values without four-phonon scattering and with one isotope of each element, but is held at 0.46 W/(m K).", "By the fitted force constants, the lowest optical mode at Γ is 60 cm⁻¹, with 58% of its kinetic energy on Ba (31% on Ba1 and 27% on Ba2) and 35% on O (13% on O3); and the lowest mode of the waves that double the cell, at q = (0, 1/2, 1/2), is 24 cm⁻¹, with 70% of its kinetic energy on Ba (42% on Ba2 and 27% on Ba1) and 27% on O. Under 40 cm⁻¹ the fit can be off by tens of cm⁻¹, and can hide a weak instability. A mode can be low because its atoms are heavy, so these shares needn't show which atom is held most loosely.", "At 600 K its phonons are strongly damped. Heat then also shifts their frequencies, which is left out, and can change the value by a third or more.", "A separate calculation of its harmonic spectrum, by frozen waves, found no imaginary mode at its own wavevectors."]}, "run_times": {"this_property": ["Drawing of randomly displaced supercells: 3 s on 4 vCPUs (AMD EPYC).", "r²SCAN single point, 132 runs: from 6 s (90 atoms, 2 k-points) to 21 s (90 atoms, 6 k-points) on 16 vCPUs, summing to 23 min.", "r²SCAN single point, 14 runs: from 12 s (54 atoms, 3 k-points) to 18 s (72 atoms, 3 k-points) on 4 vCPUs (AMD EPYC), summing to 3.4 min.", "r²SCAN DFPT permittivity and Born charges with their ground state (18 atoms, 36 k-points, further k-points of its own for the field's response): 13 s on 16 vCPUs (AMD EPYC).", "phono3py and FourPhonon, phonon Boltzmann transport with three-phonon scattering and randomly sampled four-phonon processes, after a fit of force constants to given forces (18 atoms, 385 three-phonon q-points): 26 min on 16 vCPUs (AMD EPYC).", "Together these used 13 vCPU-hours."]}}